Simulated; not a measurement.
{"material": "amorphous Al₃₆Mg₂₉Hf₂₅Ti₁₀ oxide", "family": "amorphous high-κ oxides", "design": {"base": "Al", "second": "Mg", "second_percent": 29, "third": "Ti", "third_percent": 10, "fourth": "Hf", "fourth_percent": 25, "nitrogen": 0}, "nominal_atomic_percent": {"Al": 14.23, "Hf": 9.88, "Mg": 11.46, "O": 60.47, "Ti": 3.95}, "method": "One cell of this glass, which learned potentials quenched from the melt and DFT then relaxed. One cell's values scatter about the glass's. Springs kept the hot anions from pairing. So fast a quench leaves more disorder than a real glass has, and the composition may really crystallise or unmix. VASP then calculated the cells in r²SCAN+rVV10 at one k-point, without spin. A cell counts as relaxed if no force is over 0.15 eV/Å. A learned potential proposes how the ions follow a strain or a field, and directions in which it slides are pinned. That can leave one cell's modulus a fifth too high. The moduli are Voigt's averages, an upper bound. Neighbours are counted within 1.32 times the cation's usual distance to its three nearest anions, and their means are over the cations. The mean bond length averages each kind of bond's median. The formation energy is from the elements' crystals and molecules, whose runs had their own cutoff and k-meshes, with no correction. The electrons' responses are plain r²SCAN's. The spectrum is of independent electrons on a finer mesh, with the empty bands raised by HSE06's shift. Tauc's line is fitted where α is 30,000 to 200,000 per cm, and no gap is given where it ends well below the cells' lowest transitions. The index is at 633 nm, from ε∞ in a finite field, with that spectrum's dispersion.", "check_against_measurements": {"summary": "Against measurements on dense films and bulk glasses of oxides and oxynitrides, this method's mean error, and its root-mean-square error in a change, were: density 1% low and 5% (45 cases); Young's modulus 18% low and 21% (29 cases); index 1% high and 3% (34 cases); dielectric constant κ 3% low and 37% (76 cases); Tauc gap 13% low and 23% (31 cases, and 1 with no value). Over amorphous materials of all sorts, they were 1% high and 2% for 50 bond lengths, and 1% high and 13% for 53 coordination numbers. No formation energy or thermal conductivity was compared.", "properties": {"density": {"bar": "met", "least_change_taken_as_resolved": "12%"}, "Young's modulus": {"bar": "missed, with an error in a change of 21% (23% among films), against a bar of 11% and 64% for predicting no change", "least_change_taken_as_resolved": "26%"}, "refractive index": {"bar": "missed, with an error in a change of 4.1% among films, against a bar of 3.5% and 19% for predicting no change", "least_change_taken_as_resolved": "7%"}, "dielectric constant κ": {"bar": "missed, with an error in a change of 37% (45% among films), against a bar of 15% and 90% for predicting no change", "least_change_taken_as_resolved": "57%"}, "Tauc gap": {"bar": "missed, with an error in a change of 23%, against a bar of 9% and 39% for predicting no change", "least_change_taken_as_resolved": "26%"}, "mean bond length": {"bar": "missed, with an error in a change of 2.7% among films, against a bar of 2% and 22% for predicting no change", "least_change_taken_as_resolved": "4%"}, "mean coordination number": {"bar": "missed, with an error in a change of 13% (15% among films), against a bar of 10% and 69% for predicting no change", "least_change_taken_as_resolved": "17%"}}}, "atoms_in_the_cell": {"Al": 14, "Hf": 10, "Mg": 11, "O": 60, "Ti": 4}, "density_g_per_cm3": 5.421, "youngs_modulus_gpa": 166.043, "mean_coordination": 5.282, "mean_bond_length_angstrom": 1.976, "formation_energy_ev_per_atom": -3.353, "static_dielectric_constant": 13.26, "refractive_index": 1.899, "tauc_gap_ev": 4.721, "bulk_modulus_gpa": 129.217, "shear_modulus_gpa": 64.566, "electronic_dielectric_constant": 3.51, "hse06_gap_between_levels_at_gamma_ev": 4.232, "failures": [], "structure_from_the_learned_potential": {"cubic_cell_side_angstrom": 10.333, "positions_angstrom": {"Al": [[4.055, 2.192, 6.166], [3.067, 1.244, 0.676], [6.122, 10.161, 6.81], [5.05, 5.028, 5.558], [0.057, 0.27, 1.246], [0.333, 8.979, 8.743], [2.31, 8.653, 0.841], [3.62, 10.019, 8.328], [2.132, 5.234, 5.35], [0.675, 7.764, 3.51], [4.359, 2.274, 2.919], [5.798, 3.108, 0.435], [3.665, 7.696, 6.255], [6.782, 4.922, 2.877]], "Hf": [[7.79, 0.298, 9.812], [6.278, 7.563, 4.324], [0.146, 3.299, 9.532], [7.632, 5.241, 9.821], [6.877, 2.368, 4.688], [6.013, 7.554, 7.993], [1.638, 6.235, 8.617], [1.256, 10.099, 6.067], [8.679, 2.457, 1.956], [8.393, 8.009, 1.513]], "Mg": [[5.109, 9.552, 1.369], [1.606, 2.925, 6.874], [9.592, 4.46, 6.64], [8.932, 10.126, 4.115], [3.971, 10.063, 4.073], [7.088, 3.245, 7.614], [10.152, 5.61, 1.191], [4.409, 4.352, 8.189], [10.026, 5.144, 3.899], [3.329, 7.016, 3.197], [1.096, 2.338, 4.084]], "O": [[1.426, 7.911, 9.87], [8.359, 2.98, 6.003], [7.845, 7.232, 7.382], [0.224, 8.686, 4.955], [0.072, 2.104, 7.82], [0.21, 7.47, 7.737], [4.313, 6.687, 4.882], [2.697, 2.888, 2.999], [8.998, 4.043, 0.529], [9.479, 9.414, 10.076], [8.56, 4.398, 8.322], [4.031, 0.171, 9.955], [9.778, 6.804, 2.666], [3.524, 4.163, 5.3], [4.585, 0.626, 7.112], [5.053, 8.654, 3.222], [6.153, 6.718, 9.81], [7.003, 9.367, 0.911], [9.701, 9.819, 7.29], [3.931, 0.623, 2.247], [0.8, 3.984, 5.297], [5.793, 3.339, 3.167], [3.98, 7.942, 0.784], [4.829, 1.493, 4.57], [1.786, 2.576, 0.246], [0.715, 4.299, 2.39], [7.306, 0.638, 5.823], [2.314, 1.474, 5.59], [2.51, 6.334, 6.747], [1.615, 6.33, 4.105], [2.01, 8.3, 2.516], [8.864, 6.681, 0.119], [9.646, 9.382, 2.364], [9.5, 1.504, 0.191], [7.782, 1.531, 8.235], [5.289, 5.836, 7.15], [4.2, 2.746, 0.984], [6.615, 9.534, 8.418], [7.001, 1.855, 0.693], [3.549, 5.466, 1.864], [3.991, 8.288, 7.968], [10.12, 1.014, 5.236], [7.033, 6.801, 2.487], [6.44, 5.473, 4.55], [8.021, 8.43, 4.788], [3.331, 2.896, 7.659], [1.713, 10.321, 0.771], [6.29, 4.726, 1.116], [5.667, 3.3, 6.237], [0.838, 4.505, 7.921], [5.627, 8.574, 6.083], [7.773, 1.246, 3.292], [0.038, 1.571, 2.544], [6.022, 3.806, 9.165], [1.155, 5.044, 10.295], [2.888, 9.057, 5.411], [9.432, 6.078, 5.544], [1.827, 9.94, 8.036], [8.325, 4.037, 3.219], [3.574, 5.681, 9.426]], "Ti": [[9.045, 1.283, 6.826], [4.544, 6.236, 0.471], [9.202, 7.675, 6.235], [2.262, 3.979, 1.57]]}}, "structure_relaxed_by_dft": {"cubic_cell_side_angstrom": 10.313, "positions_angstrom": {"Al": [[4.049, 2.188, 6.148], [3.06, 1.254, 0.666], [6.116, 10.137, 6.79], [5.048, 5.006, 5.553], [0.06, 0.279, 1.24], [0.325, 8.959, 8.726], [2.294, 8.636, 0.834], [3.609, 10.006, 8.309], [2.141, 5.209, 5.328], [0.668, 7.739, 3.514], [4.345, 2.287, 2.917], [5.788, 3.109, 0.432], [3.672, 7.671, 6.246], [6.775, 4.924, 2.873]], "Hf": [[7.769, 0.294, 9.791], [6.254, 7.537, 4.318], [0.126, 3.304, 9.502], [7.631, 5.233, 9.801], [6.874, 2.382, 4.672], [5.993, 7.539, 7.995], [1.646, 6.225, 8.588], [1.251, 10.061, 6.058], [8.661, 2.46, 1.948], [8.38, 8.002, 1.5]], "Mg": [[5.092, 9.541, 1.368], [1.609, 2.911, 6.865], [9.581, 4.446, 6.626], [8.894, 10.099, 4.119], [3.956, 10.056, 4.071], [7.088, 3.236, 7.604], [10.151, 5.623, 1.178], [4.396, 4.336, 8.179], [9.998, 5.123, 3.891], [3.321, 7.017, 3.196], [1.089, 2.323, 4.076]], "O": [[1.407, 7.887, 9.851], [8.35, 2.985, 5.995], [7.832, 7.176, 7.408], [0.209, 8.663, 4.947], [0.076, 2.092, 7.8], [0.224, 7.464, 7.697], [4.311, 6.655, 4.868], [2.677, 2.888, 2.992], [8.987, 4.056, 0.545], [9.457, 9.396, 10.058], [8.591, 4.339, 8.336], [4.037, 0.191, 9.927], [9.743, 6.793, 2.666], [3.528, 4.126, 5.294], [4.572, 0.61, 7.08], [5.021, 8.63, 3.215], [6.147, 6.714, 9.814], [6.978, 9.347, 0.904], [9.673, 9.797, 7.284], [3.921, 0.635, 2.243], [0.802, 3.968, 5.281], [5.775, 3.351, 3.161], [3.964, 7.945, 0.764], [4.824, 1.501, 4.556], [1.779, 2.574, 0.248], [0.704, 4.306, 2.378], [7.292, 0.64, 5.798], [2.309, 1.457, 5.575], [2.516, 6.305, 6.726], [1.613, 6.314, 4.098], [1.989, 8.281, 2.502], [8.859, 6.681, 0.105], [9.613, 9.382, 2.36], [9.478, 1.505, 0.184], [7.758, 1.52, 8.21], [5.267, 5.832, 7.139], [4.187, 2.76, 0.98], [6.604, 9.51, 8.396], [6.989, 1.857, 0.682], [3.543, 5.47, 1.862], [3.969, 8.269, 7.963], [10.096, 1.003, 5.218], [7.006, 6.788, 2.476], [6.444, 5.456, 4.553], [7.991, 8.408, 4.807], [3.329, 2.871, 7.654], [1.714, 10.305, 0.763], [6.311, 4.71, 1.113], [5.667, 3.291, 6.234], [0.848, 4.495, 7.891], [5.607, 8.54, 6.079], [7.757, 1.244, 3.281], [0.044, 1.583, 2.527], [6.02, 3.81, 9.142], [1.16, 5.036, 10.259], [2.879, 9.025, 5.394], [9.4, 6.053, 5.531], [1.816, 9.921, 8.026], [8.306, 4.019, 3.234], [3.574, 5.681, 9.408]], "Ti": [[9.028, 1.276, 6.808], [4.538, 6.243, 0.474], [9.167, 7.642, 6.236], [2.254, 3.978, 1.558]]}}, "run_times": ["melt and quench on the learned potential PET-MAD-S 1.6 (with VASP's single points, to correct its pressure), 6 runs (96 to 101 atoms): 5,553 to 8,705 s each on 4 vCPUs (AMD EPYC).", "r²SCAN+rVV10 relaxation in VASP, 6 runs (96 to 101 atoms): 369 to 805 s each on 16 vCPUs (AMD EPYC).", "r²SCAN response to a field in VASP, 4 runs (96 to 101 atoms): 717 to 1,327 s each on 16 vCPUs (AMD EPYC, Intel Xeon).", "r²SCAN+rVV10 force constants in VASP, 4 runs (96 to 101 atoms): 701 to 838 s each on 16 vCPUs (AMD EPYC).", "r²SCAN+rVV10 elastic constants in VASP, 6 runs (96 to 101 atoms): 942 to 1,488 s each on 16 vCPUs (AMD EPYC).", "HSE06 levels in VASP, 4 runs (96 to 101 atoms): 104 to 256 s each on 16 vCPUs (AMD EPYC, Intel Xeon).", "r²SCAN optical spectrum in VASP, 4 runs (96 to 101 atoms): 516 to 797 s each on 16 vCPUs (AMD EPYC, Intel Xeon)."]}